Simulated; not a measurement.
{"formula": "AgF", "space_group": "Fm-3m", "property": "the optical frequencies, with the atoms that move in each", "method": {"name": "lattice dynamics at Γ, starting from the crystal as relaxed in PBE+D3", "program": "our DFT code", "run_in": "PBE+D3", "as_run": ["Our DFT code calculated the vibrations at Γ by perturbation theory in PBE+D3, for the relaxed crystal."], "in_general": "The harmonic frequencies at the zone centre of the primitive cell are calculated in the ground state's own method and magnetic order, for a metal or an insulator. They leave out the longitudinal shift, anharmonicity and the rest of the zone, so they can't show that a crystal is stable. Against 15 or more crystals' measurements, r²SCAN's and HSE06's highest frequency was typically 2 or 3% off, more if soft. Our DFT code gives the force constants, or VASP the forces on displaced atoms, from which our own scripts take them. The scripts impose the crystal's symmetry and the acoustic sum rule, and find the modes."}, "notes": ["Our DFT code calculated the vibrations at Γ by perturbation theory in PBE+D3, for the relaxed crystal."], "values": {"lowest_optical_vibration_at_Γ_in_cm⁻¹": 181, "highest_vibration_at_Γ_without_the_longitudinal_shift_in_cm⁻¹": 181}, "structure": {"cell": {"a": 4.96}, "sites": [["Ag", "4a", 0, 0, 0], ["F", "4b", 0.5, 0.5, 0.5]], "relaxed_in": "PBE+D3", "starting_structure": "a measured one from the Crystallography Open Database"}, "notes_on_the_results": {"notes": ["Optical vibrations at Γ in cm⁻¹: 181 (×3). Its kinetic energy is 85% F and 15% Ag.", "Each element's frequency in cm⁻¹, if one of its atoms moved in every primitive cell, all in step, with the other atoms held, as a root mean square over sites and directions: Ag 70 and F 167. That leaves out the forces between an atom and its own copies, the nearest 3.5 Å away, so an atom that moved alone could be far faster. The root mean square of all the frequencies at Γ, with the three acoustic ones as zero, is 128 cm⁻¹."]}, "run_times": {"this_calculation": ["Our DFT code, PBE+D3 DFPT Γ-point phonons with their ground state (2 atoms, 19×19×19 k-mesh): 58 s on 4 vCPUs (Intel Xeon)."]}}